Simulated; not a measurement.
{"step": "Ni(dmap)2* → Ni(CH3N(CH3)CH2C(CH3)O)(dmap)* + H*", "covered_by": "dmap*, 2 in the cell, or 1.2 a nm²", "abbreviations": {"dmap": "1-dimethylamino-2-propoxide, C5H12NO"}, "face": "NiAl(110)", "about": "Part of a network of reactions for the thermal atomic layer deposition of NiAl on itself. The slab was cut from the crystal at rev-vdW-DF2's lattice (a = 2.881 Å), and is 6.2 Å thick, with its lowest 50% of atoms held and Al and Ni outermost. In rev-vdW-DF2 it had the lowest surface energy of 8 endings of 5 low-index faces that aren't polar, each in its smallest cell, at chemical potentials midway between those of the film's equilibria with its two neighbouring solids. In rev-vdW-DF2's tests of this slab with Cl, CO and an adatom, a finer k-mesh than the energies' moved an energy of adsorption by up to 0.02 eV (1.2%), a wider cell (where the site was the same) by 0.01 eV (1.1%), and more held layers by 0.04 eV (2.9%), where the percentages are of those energies' mean size.", "method": "Plane-wave PAW DFT in our DFT code. rev-vdW-DF2 made the structures and vibrations, from starts that learned potentials proposed, and r²SCAN+rVV10, optB88-vdW and RPBE are single points on those structures. optB88-vdW is close kin to rev-vdW-DF2, so their agreement shows little. RPBE has no dispersion, so it binds large fragments too weakly, to the slab and to each other. A star marks what is adsorbed. Energies are electronic, with no zero-point energy unless they say so. PET-MAD ran with D3 dispersion. The slab is Al56Ni56, with its lowest 56 atoms held, in a cell of 1.64 nm² by 25 Å, with a dipole correction. Its k-mesh is 2×2 shifted for structures and 3×3 for energies, which are extrapolated from a Gaussian smearing of 0.2 eV. Each energy had a search for lower electronic states. rev-vdW-DF2's also tested for a magnet, and the other methods have spin only where it found one. In a bond or a structure the slab's atoms are marked (s) and the layer's (l), and z is from the slab's highest atom under the layer alone. Atoms count as bonded within 1.22 times the sum of their covalent radii plus 0.1 Å, and hollows of different stacking aren't told apart. Wavenumbers are with the slab held still, so by the reduced mass the stretch of a bond to one of its atoms is too low, by up to about half where that atom is much the lighter. The layer is held still too, so the stretch of a heavy atom's bond to one of its light atoms can be several times too low. The layer's copies are spectators, and whatever the equation names is added to them. Every structure has that same count, which stay whole on the slab but are arranged anew, and its energy is taken against the layer alone, as its own search arranged it, which needn't be the lowest way. What is added can squeeze the spectators into the rest of a small cell, which can cost more than on a wide face at this coverage. Only a metal atom that is added, bare or in a complex, may bond to spectators, and not if one of its ligands is their like. Any other bond to one counts as another species, and so as another step. Whether such a layer would form, or last at a process's temperature, isn't tested here. Each reactant and product is at its lowest found, in a cell of its own with the whole layer. But Ni(dmap)2* was sought by landing the free molecule, so a lower form may lie behind a barrier. A path may pass through such a form, and the values still count from the given one.", "the_layer_alone_in_rev-vdW-DF2": {"copies_by_their_bonds": {"N to 1 Al; O to 1 Al and 1 Ni": 1, "N to 1 Al; O to 2 Al": 1}}, "search": "The learned potential PET-MAD began 18 scans and 40 guesses with the bonds half made, tried tops in 112 further arrangements of the spectators, and refined the lowest. A further search put DFT's top on the clean face among the spectators. DFT tried only the lowest few paths, and a lower one may exist. Moves between sites, of the spectators too, are taken to be faster than the step.", "known_errors": ["Against 15 barriers of small molecules on Ru, Rh, Ir and NiAl, derived from measurements (three are those of functionals that match molecular beams, one of them RPBE), the mean absolute error was 0.41 eV (46% of the mean size) in rev-vdW-DF2, 0.50 (55%) in r²SCAN+rVV10, 0.35 (39%) in optB88-vdW and 0.16 (18%) in RPBE. On average rev-vdW-DF2 put the 7 from the gas 0.56 eV (77%) too low, the 5 splittings on the surface 0.29 eV (31%) too low and the 3 recombinations 0.28 eV (22%) too high. In rev-vdW-DF2, 29 differences between them of over 0.2 eV (0.87 on average) were 58% off, and 86% had the right sign. So rev-vdW-DF2 missed our pass mark (0.2 eV and 25%, with differences under 50% off and 85% right in sign). RPBE met it. Trends between faces are barely tested. No measured case had a halogen, a precursor or a large ligand, or was on Mo or a silicide.", "In all 26 whole reactions that were checked against tabulated enthalpies (of metal halides, carbonyls and RuO₄), all four methods put the way from the gaseous precursor to the film too far uphill, by a mean 1.6 to 1.9 eV a molecule (47% to 57% of the mean size). Their spread doesn't show this error, and how it's shared among the steps is unknown.", "That check is of clean faces. Among spectators only two values were checked, water's binding among O on Ru and CO's barrier to burning among O on Rh (with 0.44 of a layer, against the measured 0.5), and the mean absolute error was 0.18 eV (20% of the mean size) in rev-vdW-DF2, 0.33 (37%) in r²SCAN+rVV10, 0.18 (21%) in optB88-vdW and 0.27 (30%) in RPBE. These are too few for a pass.", "A lower arrangement may exist. A fragment that is no step's reactant has seldom had such a start.", "Of 161 random states and tops on covered faces, a search twice as long from another seed found one lower by over 0.1 eV for 29 (18%), by 1.12 eV at most, and only a higher one for 25. It found one for 1 of the 2 that had none.", "In 14 random cases with no spin in the narrower cells, VASP's r²SCAN+rVV10 gave the saddles' heights over their two ends within 0.008 eV of this program's on average (1.0% of their mean size), and 0.04 eV at worst."], "outcome": "The top is a saddle that was converged on DFT's forces, with a negative curvature along its mode. DFT relaxations from its two sides gave the structures before and after it. Those could stop at 0.05 eV/Å, so either may be a shelf and no true minimum.", "top_above_the_reactants_eV": {"covered": {"rev-vdW-DF2": 1.43, "r²SCAN+rVV10": 1.34, "optB88-vdW": 1.47, "RPBE": 1.52, "range": "0.18 eV, 12% of their mean size (0.13 eV without RPBE)"}, "clean": {"rev-vdW-DF2": 1.31, "r²SCAN+rVV10": 1.27, "optB88-vdW": 1.44, "RPBE": 1.71}}, "top_above_the_free_molecule_eV": {"covered": {"rev-vdW-DF2": -0.18, "r²SCAN+rVV10": -0.61, "optB88-vdW": -0.6, "RPBE": 2.45, "range": "3.06 eV, 319% of their mean size (0.43 eV without RPBE)", "signs": "differ, but only by RPBE's"}, "clean": {"rev-vdW-DF2": -0.71, "r²SCAN+rVV10": -1.22, "optB88-vdW": -0.9, "RPBE": 1.42}}, "rise_of_the_top_from_the_clean_face_eV": {"rev-vdW-DF2": 0.54, "r²SCAN+rVV10": 0.61, "optB88-vdW": 0.3, "RPBE": 1.03, "range": "0.73 eV, 118% of their mean size (0.31 eV without RPBE)", "signs": "agree"}, "rates": {"about": "By transition-state theory, at kT/h over the highest in free energy of the top and the two sides, with no tunnelling, diffusion or count of equivalent paths. Where two fragments meet, a constant is per site, and is to be multiplied by both coverages. The adsorbate's atoms vibrate harmonically on a rigid slab, with imaginary modes and those under 50 cm⁻¹ raised to that, which understates the entropy of what is loosely bound. They leave out the layer's own vibrations and the entropy of its arrangements. The products apart have no energy here, so no rise to them is counted.", "°C": [200, 300, 400], "forward": {"rev-vdW-DF2_zero_point_change_to_the_top_eV": -0.23, "rev-vdW-DF2_prefactor_over_the_top_at_300_°C_per_s": "1.9e+13", "log10_rate_constant_per_s": {"rev-vdW-DF2": [0.5, 2.8, 4.5], "r²SCAN+rVV10": [1.4, 3.6, 5.1], "optB88-vdW": [0.1, 2.5, 4.2], "RPBE": [-0.5, 2.0, 3.7], "range": [1.9, 1.6, 1.4], "range_without_RPBE": [1.3, 1.1, 0.9]}}, "from_the_gas": {"about": "Of an ideal gas that is trapped at every collision, and then either leaves or takes this step, on 15 sites a nm². It assumes a free way to where the path begins, which may be a ready hole in the layer, so the real chance may be orders of magnitude lower.", "collisions_per_site_and_s_at_10_Pa": [5000.0, 4500.0, 4200.0], "log10_chance_per_collision_if_the_way_in_is_free": {"rev-vdW-DF2": [-1.3, -1.8, -2.1], "r²SCAN+rVV10": [0.0, 0.0, 0.0], "optB88-vdW": [0.0, 0.0, 0.0], "RPBE": [-29.3, -24.9, -21.7], "range": [29.3, 24.9, 21.7], "range_without_RPBE": [1.3, 1.8, 2.1]}}}, "in_rev-vdW-DF2": {"apart": {"Ni(dmap)2*": "O to 1 Al (×2)"}, "along_the_path": {"before": {"eV_against_the_top_on_the_structures_mesh": -1.41, "parting_C25–H26_Å": 1.11, "bonded": "O to 1 Al (×2)"}, "top": {"eV_against_the_top_on_the_structures_mesh": 0.0, "parting_C25–H26_Å": 2.44, "bonded": "O to 1 Al (×2); H to 1 Al and 1 Ni"}, "after": {"eV_against_the_top_on_the_structures_mesh": -0.71, "parting_C25–H26_Å": 3.02, "bonded": "O to 1 Al (×2); C to 1 Al; H to 1 Al and 2 Ni"}}, "at_the_top": {"bonds_to_the_slab_Å": {"O8–Al(s)": [1.89], "H26–Ni(s)": [1.58], "H26–Al(s)": [1.86], "O27–Al(s)": [1.91]}, "own_bonds_Å": {"C2–C6": 1.53, "Ni1–O8": 2.02, "C6–O8": 1.43, "C6–C9": 1.52, "Ni1–N12": 2.16, "C9–N12": 1.49, "N12–C13": 1.48, "N12–C17": 1.47, "C21–C25": 1.49, "Ni1–O27": 2.03, "C25–O27": 1.35, "C25–C28": 1.48, "Ni1–N31": 2.18, "C28–N31": 1.51, "N31–C32": 1.47, "N31–C36": 1.48}, "bader_charge_e": -1.31, "bader_charges_e": {"Ni1": 0.69, "C2": 0.02, "C6": 0.51, "O8": -1.26, "C9": 0.27, "N12": -0.93, "C13": 0.31, "C17": 0.3, "C21": 0.02, "C25": 0.53, "O27": -1.29, "C28": 0.25, "N31": -0.91, "C32": 0.3, "C36": 0.3}, "work_function_eV": {"the_layer_alone": 3.12, "with_it": 2.55}, "moment_of_the_cell_μB": 0.34, "wavenumbers_cm-1": "206i 49 59 70 74 76 84 94 102 123 142 144 164 174 180 189 199 214 230 238 246 262 271 280 304 315 324 343 343 364 400 413 438 445 459 475 487 508 558 661 764 791 812 847 872 905 914 930 936 972 976 979 997 1001 1042 1057 1071 1077 1109 1109 1137 1152 1163 1194 1200 1218 1222 1265 1293 1298 1315 1317 1336 1339 1360 1375 1379 1393 1397 1401 1408 1414 1419 1424 1425 1426 1429 1430 1438 1441 1445 1454 1457 1466 2787 2804 2817 2855 2866 2869 2874 2879 2900 2906 2915 2933 2966 2968 2994 2999 3006 3014 3018 3029 3059 3065 3071", "to_the_nearest_spectators_Å": ["H3–H(l) 2.10", "H7–H(l) 2.28"], "structure_Å": "Ni1 0.00 0.00 2.41; C2 -1.25 -2.95 3.88; H3 -0.89 -3.95 3.63; H4 -0.42 -2.40 4.34; H5 -2.07 -3.05 4.61; C6 -1.74 -2.24 2.62; H7 -2.34 -2.96 2.03; O8 -0.64 -1.82 1.81; C9 -2.64 -1.03 2.84; H10 -3.50 -1.29 3.50; H11 -3.03 -0.75 1.85; N12 -1.92 0.14 3.39; C13 -1.87 0.07 4.86; H14 -1.20 -0.73 5.20; H15 -1.51 1.02 5.27; H16 -2.88 -0.12 5.27; C17 -2.69 1.35 3.05; H18 -2.71 1.49 1.96; H19 -2.20 2.23 3.50; H20 -3.73 1.28 3.42; C21 3.74 -0.70 3.13; H22 4.24 -1.41 2.46; H23 4.50 -0.10 3.65; H24 3.21 -1.32 3.89; C25 2.80 0.17 2.37; H26 4.39 -0.13 0.54; O27 1.83 -0.44 1.65; C28 2.44 1.56 2.72; H29 3.21 2.07 3.32; H30 2.26 2.14 1.79; N31 1.12 1.55 3.46; C32 0.59 2.92 3.48; H33 0.41 3.26 2.45; H34 1.29 3.62 3.98; H35 -0.36 2.95 4.04; C36 1.38 1.11 4.84; H37 2.16 1.74 5.31; H38 1.72 0.06 4.84; H39 0.47 1.18 5.44; Al(s) -0.60 -1.99 -0.07; Al(s) 4.13 1.38 -0.52; Ni(s) 4.19 -1.12 -0.68; Al(s) 1.78 -0.34 -0.26; H(l) -0.20 -5.24 2.12; H(l) -4.60 -3.25 2.12"}}, "notes": ["In RPBE the reactant lies above the free molecule at this structure, so barriers and rates from that state mean little there."], "doubts": ["The barrier to getting through the layer from the gas has no estimate here, and may be what limits this step."], "run_times": ["a search for a fragment's layers with the learned potential PET-MAD (283 atoms): 6,608 s on 16 vCPUs (AMD EPYC).", "anneals by molecular dynamics, and relaxations with a learned potential, and not DFT (150 atoms): 114 s on one shared H100.", "relaxations with a learned potential, and not DFT (150 atoms): 2 s on one shared H100.", "rev-vdW-DF2 relaxation of a slab in our DFT code, 5 runs (150 atoms): 169 to 330 s each on 16 vCPUs (AMD EPYC).", "rev-vdW-DF2 single point on a slab in our DFT code, with a search for lower electronic states, 3 runs (150 atoms): 92 to 598 s each on 16 vCPUs (AMD EPYC, Intel Xeon).", "a search for a fragment's poses with the learned potential PET-MAD (151 atoms): 1,405 s on 16 vCPUs (AMD EPYC).", "a search for a step's saddles with the learned potential PET-MAD, 3 runs (151 to 189 atoms): 1,856 to 5,390 s each on 16 vCPUs (AMD EPYC, Intel Xeon).", "a search for a fragment's poses among spectators with the learned potential PET-MAD (189 atoms): 972 s on 16 vCPUs (Intel Xeon).", "rev-vdW-DF2 search for a saddle and its ends in our DFT code, with the learned potential PET-MAD choosing the steps, 2 runs (189 atoms): 3,374 to 7,945 s each on 16 vCPUs (Intel Xeon).", "r²SCAN+rVV10 single point on a slab in our DFT code, with a search for lower electronic states (150 atoms): 234 s on 16 vCPUs (AMD EPYC).", "optB88-vdW single point on a slab in our DFT code, with a search for lower electronic states (150 atoms): 130 s on 16 vCPUs (AMD EPYC).", "RPBE single point on a slab in our DFT code, with a search for lower electronic states (150 atoms): 72 s on 16 vCPUs (AMD EPYC).", "rev-vdW-DF2 single point on a slab in our DFT code, with a search for lower electronic states (189 atoms): 238 s on 32 vCPUs (AMD EPYC).", "r²SCAN+rVV10 single point on a slab in our DFT code, with a search for lower electronic states (189 atoms): 351 s on 32 vCPUs (AMD EPYC).", "optB88-vdW single point on a slab in our DFT code, with a search for lower electronic states (189 atoms): 235 s on 32 vCPUs (AMD EPYC).", "RPBE single point on a slab in our DFT code, with a search for lower electronic states (189 atoms): 632 s on 32 vCPUs (Intel Xeon).", "rev-vdW-DF2 force constants of an adsorbate by finite differences in our DFT code, 7 runs (189 atoms): 1,582 to 7,748 s each on 16 vCPUs (AMD EPYC, Intel Xeon)."]}